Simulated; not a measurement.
{"formula": "SrLa2S2F4", "space_group": "I4/mmm", "property": "dielectric response", "method": {"name": "r²SCAN perturbation theory, at 0 K", "program": "dft", "known_error": "In our tests against measurements, in r²SCAN, electronic permittivities of main-group and closed-shell compounds were typically 4% too high (65 crystals), and static ones under 20 were 4% off (85, mostly measured at room temperature)."}, "notes": ["The indices and the reflectance, at normal incidence, hold well below the gap and above the vibrations, and the polarisability is by Clausius and Mossotti's relation. A single permittivity is a mean over directions, and the single index and the reflectance follow from the mean electronic permittivity. The principal indices are listed lowest first, and the birefringence is their spread.", "Tensors have x along a and y in the plane of a and b, and a Born tensor is that of the atom at its site's listed position, with a row for each direction of the field.", "The listed frequencies are harmonic, at Γ and transverse, with each degenerate set given once. Stability away from Γ wasn't calculated.", "The remaining notes are on the crystal's structure and ground state.", "The gap in r²SCAN is typically 20 to 30% too narrow, by our tests."], "values": {"static_permittivity": 13.7, "electronic_permittivity": 4.16, "ionic_permittivity": 9.58, "refractive_index": 2.04, "principal_refractive_indices": [1.846, 2.129, 2.129], "birefringence": 0.283, "reflectance_below_the_gap": 0.117, "electronic_polarisability_Å3_per_formula_unit": 19.9, "static_permittivity_tensor": [[14.9, 0, 0], [0, 14.9, 0], [0, 0, 11.3]], "electronic_permittivity_tensor": [[4.53, 0, 0], [0, 4.53, 0], [0, 0, 3.41]], "born_charges_e": [{"site": "Sr", "mean": 2.85, "tensor": [[2.34, 0, 0], [0, 2.34, 0], [0, 0, 3.87]]}, {"site": "La", "mean": 3.86, "tensor": [[4.28, 0, 0], [0, 4.28, 0], [0, 0, 3.03]]}, {"site": "S", "mean": -2.3, "tensor": [[-2.81, 0, 0], [0, -2.81, 0], [0, 0, -1.28]]}, {"site": "F", "mean": -1.49, "tensor": [[-1.33, 0, 0], [0, -1.31, 0], [0, 0, -1.84]]}], "infrared_active_frequencies_cm-1": [101, 166, 185, 190, 203, 304, 321], "permittivity_that_each_adds": [0.64, 0.3, 0.97, 5.22, 2.2, 0.12, 0.13], "other_optical_frequencies_cm-1": [73, 139, 162, 207, 218, 253, 273, 305, 380], "highest_polar_longitudinal_frequency_cm-1": 393}, "structure": {"cell": {"a": 4.062, "c": 19.747}, "sites": [["Sr", "2a", 0, 0, 0], ["La", "4e", 0, 0, 0.345], ["S", "4e", 0, 0, 0.1966], ["F", "8g", 0, 0.5, 0.0726]], "relaxed_in": "r²SCAN", "starting_structure": "a calculated one, made by putting other elements into a structure from the Materials Project or the Crystallography Open Database and relaxing it with the learned potential PET-OMat"}, "ground_state": {"method": "r²SCAN", "program": "dft", "energy_above_hull_meV_per_atom": 1, "magnetic_order": "none"}, "notes_on_the_results": {"notes": ["Of the 9.58 that the ions add to the mean permittivity, 5.22 comes from the vibration at 190 cm⁻¹ (kinetic energy 51% F, 22% S and 18% Sr), 2.20 from that at 203 cm⁻¹ (45% F, 31% La and 24% S) and 0.97 from that at 185 cm⁻¹ (60% S and 27% F). The lowest vibration that adds 0.1 or more is at 101 cm⁻¹ (54% Sr, 27% La and 15% F), and adds 0.64. The polar vibrations' mean frequency, weighted by what each adds and taken over inverse squares, is 178 cm⁻¹.", "The lowest optical vibration's kinetic energy is 88% La, and the highest one's 92% F.", "The structure's symmetry forbids piezoelectricity."]}, "run_times": {"this_property": ["r²SCAN DFPT Γ-point phonons, permittivity and Born charges with their ground state (9 atoms, 100 k-points, further k-points of its own for the field's response): 20 s on 16 vCPUs (AMD EPYC)."]}}